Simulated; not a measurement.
{"formula": "Cu6SnWS8", "space_group": "F-43m", "property": "shifts of the vibrations at Γ with pressure", "method": {"name": "harmonic modes at Γ, from force constants by perturbation theory in r²SCAN, in cells with 2% less and more volume, with the shape and atoms relaxed", "program": "The DFT code, with our own scripts for the modes and their slopes", "known_error": "In our tests on 14 insulators without moments, half of 62 measured slopes, all under 10 cm⁻¹ per GPa, were met within 0.4, and nine in ten within 1.1."}, "notes": ["A Grüneisen parameter is −d ln ν/d ln V, and a slope is that times the frequency over the bulk modulus, both at zero pressure and 0 K.", "In our tests, two codes' Grüneisen parameters differed by up to 0.15 for lines above 170 cm⁻¹, and mostly by up to 0.4 for those from 90 to 150, and none under 90 was compared. For a line near 90 cm⁻¹ that pressure softens fast, they were −5.9 and −4.4.", "Polar modes are taken at their transverse frequencies.", "The values leave out spin–orbit coupling.", "The remaining notes are on the crystal's structure and ground state.", "r²SCAN puts Cu's and Ag's filled d levels too high, so such a compound's gap is typically 0.6 to 1.1 eV too narrow, and can close."], "caution": "The crystal's structure or ground state is in some doubt; see the notes after the results.", "structure": {"cell": {"a": 10.808}, "sites": [["Cu", "24f", 0.2515, 0, 0], ["Sn", "4c", 0.25, 0.25, 0.25], ["W", "4a", 0, 0, 0], ["S", "16e", 0.3803, 0.3803, 0.3803], ["S", "16e", 0.8795, 0.8795, 0.8795]], "relaxed_in": "r²SCAN", "starting_structure": "a calculated one from the Materials Cloud three-dimensional crystals database, as copied in the data set Massive Atomic Diversity"}, "values": {"highest_mode_slope_cm-1_per_GPa": -0.3, "highest_mode_gruneisen_parameter": -0.04, "least_gruneisen_parameter_of_modes_from_50_cm-1": -1.5, "modes": [{"frequency_cm-1": 56, "symmetry": "T1", "allowed_in": "neither Raman nor infrared", "gruneisen_parameter": -1.5, "slope_cm-1_per_GPa": -1.3, "kinetic_energy_and_motion": "Cu 78%, S 22%"}, {"frequency_cm-1": 71, "symmetry": "T2", "allowed_in": "Raman and infrared", "gruneisen_parameter": -0.8, "slope_cm-1_per_GPa": -0.9, "kinetic_energy_and_motion": "Sn 44%, Cu 25%, S 18%"}, {"frequency_cm-1": 84, "symmetry": "T1", "allowed_in": "neither Raman nor infrared", "gruneisen_parameter": -0.4, "slope_cm-1_per_GPa": -0.5, "kinetic_energy_and_motion": "Cu 87%"}, {"frequency_cm-1": 117, "symmetry": "E", "allowed_in": "Raman", "gruneisen_parameter": 1.1, "slope_cm-1_per_GPa": 2.1, "kinetic_energy_and_motion": "Cu 77%, S 23%"}, {"frequency_cm-1": 125, "symmetry": "T2", "allowed_in": "Raman and infrared", "gruneisen_parameter": 1.2, "slope_cm-1_per_GPa": 2.3, "kinetic_energy_and_motion": "Cu 90%"}, {"frequency_cm-1": 140, "symmetry": "T2", "allowed_in": "Raman and infrared", "gruneisen_parameter": 1.1, "slope_cm-1_per_GPa": 2.4, "kinetic_energy_and_motion": "Cu 45%, W 31%"}, {"frequency_cm-1": 169, "symmetry": "T2", "allowed_in": "Raman and infrared", "gruneisen_parameter": 2.0, "slope_cm-1_per_GPa": 5.2, "kinetic_energy_and_motion": "Cu 75%"}, {"frequency_cm-1": 172, "symmetry": "A1", "allowed_in": "Raman", "gruneisen_parameter": 2.09, "slope_cm-1_per_GPa": 5.7, "kinetic_energy_and_motion": "Cu 99%"}, {"frequency_cm-1": 233, "symmetry": "T1", "allowed_in": "neither Raman nor infrared", "gruneisen_parameter": 1.91, "slope_cm-1_per_GPa": 7.0, "kinetic_energy_and_motion": "S 81%, Cu 19%; stretches Cu–S"}, {"frequency_cm-1": 253, "symmetry": "T2", "allowed_in": "Raman and infrared", "gruneisen_parameter": 1.54, "slope_cm-1_per_GPa": 6.1, "kinetic_energy_and_motion": "S 78%, Cu 19%; stretches Cu–S"}, {"frequency_cm-1": 253, "symmetry": "E", "allowed_in": "Raman", "gruneisen_parameter": 1.6, "slope_cm-1_per_GPa": 6.4, "kinetic_energy_and_motion": "S 79%, Cu 21%; stretches Cu–S"}, {"frequency_cm-1": 274, "symmetry": "T1", "allowed_in": "neither Raman nor infrared", "gruneisen_parameter": 2.21, "slope_cm-1_per_GPa": 9.6, "kinetic_energy_and_motion": "S 83%, Cu 17%; stretches Cu–S"}, {"frequency_cm-1": 289, "symmetry": "T2", "allowed_in": "Raman and infrared", "gruneisen_parameter": 1.57, "slope_cm-1_per_GPa": 7.2, "kinetic_energy_and_motion": "S 92%; stretches Cu–S"}, {"frequency_cm-1": 292, "symmetry": "E", "allowed_in": "Raman", "gruneisen_parameter": 1.55, "slope_cm-1_per_GPa": 7.1, "kinetic_energy_and_motion": "S 98%; stretches Cu–S"}, {"frequency_cm-1": 328, "symmetry": "T2", "allowed_in": "Raman and infrared", "gruneisen_parameter": 1.45, "slope_cm-1_per_GPa": 7.5, "kinetic_energy_and_motion": "S 82%, Sn 18%"}, {"frequency_cm-1": 336, "symmetry": "A1", "allowed_in": "Raman", "gruneisen_parameter": 1.43, "slope_cm-1_per_GPa": 7.5, "kinetic_energy_and_motion": "S 100%"}, {"frequency_cm-1": 427, "symmetry": "T2", "allowed_in": "Raman and infrared", "gruneisen_parameter": 0.03, "slope_cm-1_per_GPa": 0.2, "kinetic_energy_and_motion": "S 81%, W 17%; stretches W–S"}, {"frequency_cm-1": 439, "symmetry": "A1", "allowed_in": "Raman", "gruneisen_parameter": -0.04, "slope_cm-1_per_GPa": -0.3, "kinetic_energy_and_motion": "S 99%; stretches W–S"}], "bulk_modulus_GPa": 63}, "ground_state": {"method": "r²SCAN", "program": "dft", "energy_above_hull_meV_per_atom": 0, "magnetic_order": "none"}, "notes_on_the_results": {"notes": ["A separate calculation of its harmonic spectrum, by frozen waves, found no imaginary mode at its own wavevectors.", "The remaining notes are on the crystal's structure and ground state.", "Learned potentials relaxed some other structures of this formula and put them higher, and DFT didn't calculate them, so one may still be lower."]}, "run_times": {"this_property": ["r²SCAN relaxation in a fixed cell, 3 runs (16 atoms, 5×5×5 k-mesh): from 9 s (2 steps) to 18 s (4 steps) on 16 vCPUs (Intel Xeon), summing to 41 s.", "r²SCAN DFPT Γ-point phonons with their ground state, 4 runs (16 atoms): from 60 s (5×5×5 k-mesh) to 5.0 min (8×8×8 k-mesh) on 16 vCPUs, summing to 12 min.", "Together these used 3.3 vCPU-hours."]}}